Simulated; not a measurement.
{"formula": "K2PdF4", "space_group": "C2/m", "property": "refractive index and optical absorption", "method": {"name": "r²SCAN by independent particles, moved to HSE06's gap, without excitons, local fields, phonons or spin–orbit coupling", "program": "dft", "known_error": "In our tests on 54 crystals with direct gaps over 1.2 eV, it missed the refractive index measured below the gap by 3% on average, while Abbe numbers were about a quarter too high, and absorption near the edge was often only half the measured."}, "notes": ["If this gap lies between the filled and the empty d levels of Pd, excitations within that shell can absorb light far below it.", "The onsets share the error of HSE06's gap. We have no test on such crystals, and in our tests on nine compounds of Pd, Pt or Ir without moments, none an oxide, fluoride or chloride, HSE06 missed the measured gap by 0.3 eV on average, either way.", "Coordinates of k are in the reciprocal axes of the conventional cell.", "The remaining notes are on the crystal's structure and ground state.", "In our tests on compounds of Rh, Ir, Pd, Pt or Au with oxygen or a halogen, the gap in r²SCAN was typically 30 to 50% narrower than HSE06's, which may itself be too wide."], "caution": "Some of these results are doubtful; see the notes after them.", "values": {"refractive_index_at_long_wavelengths": 1.53, "electronic_permittivity": 2.33, "refractive_index_at_589_nm": 1.54, "refractive_index_at_589_nm_by_polarisation": {"at 39° from c": 1.48, "at 40° from a": 1.57, "along b": 1.57}, "birefringence_at_long_wavelengths": 0.083, "birefringence_at_589_nm": 0.089, "abbe_number": 52, "onset_of_direct_absorption_at_1_per_μm_eV": 4.45, "onset_above_band_gap_eV": 0.09, "onset_of_direct_absorption_at_10_per_μm_eV": 7.24, "direct_absorption_at_589_nm_per_μm": 0, "efficiency_of_an_ideal_solar_cell_0.5_μm_thick_by_direct_absorption_percent": 0.0}, "structure": {"cell": {"a": 9.47, "b": 5.909, "c": 4.292, "beta": 91.38}, "sites": [["K", "4i", 0.3484, 0, 0.2787], ["Pd", "2a", 0, 0, 0], ["F", "8j", 0.1078, 0.2394, 0.2209]], "relaxed_in": "r²SCAN", "starting_structure": "a calculated one from the Materials Project"}, "ground_state": {"method": "r²SCAN", "program": "dft", "energy_above_hull_meV_per_atom": 0, "magnetic_order": "none"}, "notes_on_the_results": {"notes": ["Every transition is moved up by 1.87 eV, which makes the least direct gap 4.44 eV, as in HSE06. The band gap in HSE06 is 4.36 eV, and without phonons nothing is absorbed between the two.", "The transition across r²SCAN's least direct gap, at the zone-boundary point k = (0.5, 0.5, 0), is forbidden or nearly so: its Kane energy 2|p|²/m is under 0.01 eV. No transition at that point up to 3.0 eV higher has a mean Kane energy of 1 eV.", "Some polarisation reaches 1 per μm at 4.44 eV, and at 4.59 eV all of them do, a spread of 0.15 eV. The first polarisation lies at 21° from a and the last along b, 90° apart.", "Up to 11 eV, the mean ε₂, smoothed, has peaks of 2.3 at 7.4 eV and 7.3 at 8.3 eV.", "Spin–orbit coupling, which is left out, narrows the least direct gap by 0.08 eV, and may move the onsets by as much."]}, "run_times": {"this_property": ["HSE06 single point with band energies (7 atoms, 80 k-points, bands at 4 k-points): 13 s on 16 vCPUs (AMD EPYC).", "r²SCAN single point with independent-particle optics, 2 runs (7 atoms, 150 k-points): 6 s (1 k-point for the optics, 18 empty bands) and 2.8 min (30 empty bands) on 4 vCPUs (AMD EPYC).", "Together these used 15 vCPU-minutes."]}}